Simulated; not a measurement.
{"formula": "Ag2MgSiS4", "space_group": "I-4", "property": "band gap under pressure", "method": {"name": "r²SCAN, from cells of slightly less and more volume with the shape and atoms relaxed, at 0 K", "program": "dft", "known_error": "In our tests of r²SCAN on nine mostly stiff crystals without moments, the gap's dE/d ln V was on average 1.0 eV from the measured one and its dE/dP 7 meV per GPa, though a soft crystal's error per GPa can be many times that."}, "notes": ["The remaining notes are on the crystal's structure and ground state.", "r²SCAN puts Cu's and Ag's filled d levels too high, so such a compound's gap is typically 0.6 to 1.1 eV too narrow, and can close."], "values": {"gap_slope_with_pressure_meV_per_GPa": 53.1, "gap_slope_with_log_volume_eV": -3.35, "least_direct_gap_slope_with_log_volume_eV": -3.0, "hydrostatic_bulk_modulus_GPa": 63.0}, "structure": {"cell": {"a": 5.713, "c": 10.619}, "sites": [["Ag", "2a", 0, 0, 0], ["Ag", "2c", 0, 0.5, 0.25], ["Mg", "2b", 0, 0, 0.5], ["Si", "2d", 0, 0.5, 0.75], ["S", "8g", 0.2089, 0.276, 0.6348]], "relaxed_in": "r²SCAN", "starting_structure": "a calculated one from the Alexandria database"}, "ground_state": {"method": "r²SCAN", "program": "dft", "energy_above_hull_meV_per_atom": 6, "band_gap_eV": 2.26, "magnetic_order": "none"}, "notes_on_the_results": {"notes": ["With 2% less and more volume (steps of 0.02 in ln V), and the shape and atoms relaxed, the pressure changes by +1.32 and −1.20 GPa, which is a bulk modulus of 63.0 GPa. Each 1% of volume changes a by 0.32% and c by 0.36%.", "The r²SCAN gap changes by +67 meV when squeezed and by −66 meV when stretched, so dE/d ln V is −3.35 eV and dE/dP is 53.1 meV per GPa.", "The least direct gap changes by +60 meV when squeezed and by −59 meV when stretched, so its dE/d ln V is −3.00 eV and its dE/dP is 47.6 meV per GPa."]}, "run_times": {"this_property": ["r²SCAN relaxation in a fixed cell, 5 runs (8 atoms, 245 k-points): from 5 s to 14 s (both of those: 1 step) on 16 vCPUs (AMD EPYC), summing to 53 s.", "r²SCAN single point with band energies, 3 runs (8 atoms, 4×4×4 k-mesh, bands at 46 k-points): 10 to 14 s each on 4 vCPUs (AMD EPYC), summing to 38 s.", "Together these used 17 vCPU-minutes."]}}